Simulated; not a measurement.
{"formula": "Ti2CoNi5", "space_group": "Pbam", "property": "magnetocrystalline anisotropy and orbital moments", "method": {"name": "r²SCAN with spin–orbit coupling, in the projected form, by second variation, summed by tetrahedra, without the spins' canting", "program": "dft", "known_error": "On 20 ferromagnetic metals in our tests, given their measured structures and orders, it had the measured easy direction for 16 and the anisotropy constant within a factor of two for 10, but another order can reverse its sign. r²SCAN has no unique form for spins that can tilt. On 60 random magnets with small cells, in the DFT code but with smearing, older PAW data and coarser k-meshes, the spin–orbit part in its multicollinear form, which we trust less, differed from the projected form's by a median of 21%, and had the other sign for 6."}, "notes": ["The anisotropy is for 0 K, and includes the dipolar energy. We haven't tested the orbital moments against measurements.", "An element's sites are numbered as they come in the structure.", "The remaining notes are on the crystal's structure and ground state.", "r²SCAN puts the magnetic metals Cr, Fe and Co too low in energy beside many of their compounds, so one that has been made can seem unstable, most of all where that element is among its competing phases.", "r²SCAN can give a metal moments that are too large, or that the real one lacks, and can choose the wrong order."], "structure": {"cell": {"a": 5.061, "b": 10.125, "c": 3.549}, "sites": [["Ti", "4g", 0.2416, 0.1225, 0], ["Co", "2b", 0, 0, 0.5], ["Ni", "2d", 0, 0.5, 0.5], ["Ni", "4g", 0.245, 0.3742, 0], ["Ni", "4h", 0.0077, 0.7497, 0.5]], "relaxed_in": "r²SCAN", "starting_structure": "a calculated one from the Alexandria database"}, "values": {"anisotropy_constant_MJ_per_m3": 0.098, "anisotropy_energy_meV_per_magnetic_atom": 0.056, "easy_axis": "a", "hard_axis": "c", "direction_is_clear_of_the_k_point_error": true, "spin_magnetisation_T": 0.09, "orbital_moments_μB": {"spins along a": {"Ti": -0.003, "Co": 0.035, "Ni1": 0.009, "Ni2": 0.006, "Ni3": 0.003}, "spins along b": {"Ti": -0.003, "Co": 0.035, "Ni1": 0.005, "Ni2": 0.007, "Ni3": 0.004}}}, "ground_state": {"method": "r²SCAN", "program": "dft", "energy_above_hull_meV_per_atom": 25, "magnetic_order": "ferromagnetic"}, "notes_on_the_results": {"notes": ["Spin–orbit coupling is added to the collinear state by second variation. In r²SCAN the spin moments within atomic spheres are Ti −0.18, Co 0.89, Ni1 0.10, Ni2 0.10, Ni3 0.07 μB.", "The easiest direction is a. Spins along b cost 0.056 meV per magnetic atom more, and along c, the hardest, 0.097. The barrier between the first two is K = 0.098 MJ/m³, to within about 0.007 from the k-points and how they are summed.", "In meV per magnetic atom, the energy along b less that along a is made of +0.047 from spin–orbit coupling in second variation with smearing, +0.008 from removing the smearing and +0.001 from the dipolar fields between the atoms (without a sample's shape). Half the change in each element's spin–orbit energy is Ti +0.002, Co +0.022, Ni +0.023. That splits what two elements cause together equally between them, and would add up to the first part if second order were exact.", "Orbital moments are means over a site's atoms, projected on orthogonalised (Löwdin) atomic orbitals, in second variation, and positive where parallel to the atom's spin.", "The anisotropy field 2|K|/M would be 2.72 T and the hardness 3.88, but no field, magnetic hardness or energy product is given as a value where μ₀M is under 0.2 T.", "The dipolar part is summed over the spin density of the run without spin–orbit coupling. It leaves out each atom's field on itself, taking an atom to be all the points that lie nearest to it.", "In its projected form, r²SCAN sees the spin density only along the direction that is being tested, so a tilt of the spins away from that direction has no exchange field. Symmetry lets the spins cant when they lie along some of these directions. The projected form leaves out the energy of that canting, which can exceed the whole anisotropy, and reverse its sign.", "The finest k-mesh has 1,728 points. The directions' energies are summed on it by tetrahedra, which have no smearing but converge more slowly with the k-mesh. The density, the spin and orbital moments and the elements' shares have a Gaussian smearing of 0.1 eV. The PAW data and the cutoff, of 561 eV, are the defaults of the DFT code."]}, "run_times": {"this_property": ["r²SCAN single point (16 atoms, 216 k-points, spin-polarised): 21 s on 8 vCPUs (Intel Xeon).", "NumPy and SciPy, dipolar sum over the spin density: 4 s on 8 vCPUs (Intel Xeon).", "r²SCAN single point with force-theorem magnetic anisotropy, continued from the converged state (16 atoms, 216 k-points, 1,728-point k-mesh for the non-self-consistent bands, spin-polarised): 3.9 min on 8 vCPUs (Intel Xeon).", "Together these used 34 vCPU-minutes."]}}